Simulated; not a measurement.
{"conductor": "W (bcc)", "boundary": "Σ3 (112)[1-10] symmetric tilt boundary (the coherent twin)", "disorientation_deg": 60.0, "guest": "Ru", "series": ["The resistance that guests add to the Σ3 (112)[1-10] symmetric tilt boundary of W (bcc)", "The resistance that Ru adds to conductors' grain boundaries"], "method": "Landauer transmission at zero bias between two semi-infinite perfect crystals, from plane-wave PAW DFT in our DFT code, in r²SCAN, PBEsol, LAK (the meta-GGA of Lebeda, Aschebrock and Kümmel) and PBEsol+SOC (with spin–orbit coupling), all on one structure. The junction's potential comes from a slab of 39 atoms, with about 15 Å or more of each crystal, k-points that span 38 Å or more, a Gaussian smearing of 0.1 eV and no search for lower electronic states. Each crystal's potential comes from a bulk run of its own. The plane waves fade out smoothly around 450 eV in r²SCAN, 360 eV in PBEsol, 570 eV in LAK and 360 eV in PBEsol+SOC. The conductance per area, G, is averaged over the electrons' energies at 300 K, with the atoms at rest, and is summed over 3,088 inequivalent k-points in r²SCAN, which the program refined. With G₁ and G₂ the perfect crystals' ballistic conductances, the specific resistance is 1/G − (1/G₁ + 1/G₂)/2, a formula that takes the arriving electrons' directions to be randomised. 1 fΩ m² is 10⁻¹⁵ Ω m². Those sizes and methods are of the cell with 8.13 guests per nm². The clean boundary has the same cutoffs, in its own repeat.", "structure_found_by": "The clean boundary is flat, ordered and at 0 K. 3,727 trials on interatomic potentials, ranked by the learned potential PET-MAD, proposed its forms. r²SCAN relaxed the best in a periodic bicrystal, whose boundaries are about 13 Å apart, and this is the lowest that ended soundly, or the simplest that ties with it. It was then set between two perfect crystals at r²SCAN's lattice, which were held at the offset of that bicrystal's grains, and r²SCAN relaxed the 19 Å between them again, in a slab with about 7 Å or more of each. At 1.36 guests per nm², a learned potential proposed the guest's sites, r²SCAN relaxed 3 of them, and the lowest sound one was taken. Each denser cell starts from that site in a smaller repeat, with no new search, so it needn't be the lowest form at its coverage, and whether it would form wasn't calculated. Every cell was relaxed as a bicrystal with guests at one of its two boundaries, whose grains could part and slide, and then between perfect crystals as the clean one was. The guests are an ordered array, and not a random one. The dilute guest had no moment over 0.1 μB, so no cell has spin.", "tests": "On 15 ordered grain boundaries in 11 conductors, 25 Å of each crystal in the slab changed the resistance by at most 0.5%. Relaxing a region about 10 Å thicker around each of those boundaries changed its resistance by at most 2%. As a second code, SIESTA with TBtrans repeated 200 of our smaller ordered boundaries in PBEsol, on the same structures and by the same formula. Of those, 95 had a guest, and 183 were drawn at random. It gave no result on 2 more. Our DFT code's whole resistance differed from SIESTA's by a median 1.3%, and by at most 20%. In seven null tests, in which the guest was the host's own atom in a shaken supercell, the resistance came within 1.5% of the clean boundary's, and our margin for a real change is twice that. Without the refined run, what the guests add in the main method moved by a median 0.2% of the clean boundary's resistance, and by at most 3%, in 51 cells of 19 cases. A null test at copper's coherent twin was then 3.6% off, so without that run the margin is 7% at a boundary that reflects under a tenth.", "lab_check": "We found no usable measurement of what a known amount of an impurity adds to a boundary's resistance. On elemental metals' clean boundaries this method missed its lab check, as in earlier studies, since real polycrystals resisted up to several times as much.", "the_dilute_site": {"about": "In r²SCAN, PBEsol and RPBE, on r²SCAN's structures, scaled to each method's lattice, at a fixed length and at 0 K. A negative energy favours the boundary over the guest's lowest site in the bulk. In 20 tests, twice the area moved such an energy by about 0.04 eV on average (3 to 6% of the mean size), and by 0.2 eV at most. The lab check above isn't of these energies.", "sort": "in place of W", "distance_from_the_boundary's_plane_A": 1.42, "segregation_energy_eV": {"r²SCAN": -0.63, "PBEsol": -0.59, "RPBE": -0.58}}, "by_coverage": [{"guests_per_nm2": 1.36, "guests'_spacing_along_their_rows_and_between_those_A": [9.0, 8.2], "doubts": ["Some of these results are doubtful; see the notes after them."], "results": {"r²SCAN": {"specific_resistance_fOhm_m2": 1.01, "conductance_per_fOhm_m2": 0.4542, "perfect_crystal's_ballistic_conductance_per_fOhm_m2": 0.838, "percent_of_channels_reflected": 45.8, "program's_estimate_of_the_k_sum's_error_in_the_conductance_percent": 0.8}, "PBEsol": {"specific_resistance_fOhm_m2": 0.965, "conductance_per_fOhm_m2": 0.4878, "perfect_crystal's_ballistic_conductance_per_fOhm_m2": 0.922, "percent_of_channels_reflected": 47.1, "program's_estimate_of_the_k_sum's_error_in_the_conductance_percent": 0.7}, "LAK": {"specific_resistance_fOhm_m2": 1.15, "conductance_per_fOhm_m2": 0.3974, "perfect_crystal's_ballistic_conductance_per_fOhm_m2": 0.731, "percent_of_channels_reflected": 45.7, "program's_estimate_of_the_k_sum's_error_in_the_conductance_percent": 0.8}, "PBEsol+SOC": {"specific_resistance_fOhm_m2": 1.16, "conductance_per_fOhm_m2": 0.4106, "perfect_crystal's_ballistic_conductance_per_fOhm_m2": 0.782, "percent_of_channels_reflected": 47.5, "program's_estimate_of_the_k_sum's_error_in_the_conductance_percent": 0.8}}, "clean_boundary's_specific_resistance_fOhm_m2": {"r²SCAN": 0.995, "PBEsol": 0.964, "LAK": 1.11, "PBEsol+SOC": 1.19}, "added_resistance_fOhm_m2": {"r²SCAN": 0.014, "PBEsol": 0.001, "LAK": 0.04, "PBEsol+SOC": -0.03}, "added_as_percent_of_the_clean": {"r²SCAN": 1, "PBEsol": 0, "LAK": 4, "PBEsol+SOC": -3}, "agreement": "The change is within our margin of 3% in some of the methods.", "in_r²SCAN": {"guest's_neighbours_within_1.25_times_its_shortest_bonds_A": {"W": [2.68, 2.69, 2.69, 2.71, 2.72, 2.79, 2.86, 2.86, 3.07, 3.14, 3.14, 3.14, 3.14]}, "widening_over_the_clean_boundary_A": -0.02, "grains'_slide_from_the_start_A": 0.05, "largest_change_in_a_distance_under_3.5_A_from_the_start_A": 0.01, "guest's_Bader_charge_e": -0.76}, "notes_on_the_results": {"doubts": ["The methods differ by more than twofold on what the guest adds, so its size is unsettled.", "In r²SCAN and PBEsol and LAK and PBEsol+SOC this cell or the clean one lacks the second, refined self-consistent run, so their difference is less sure.", "In the transmission's longer slab r²SCAN leaves a force of 0.11 eV/Å on a relaxed atom."]}}, {"guests_per_nm2": 2.71, "guests'_spacing_along_their_rows_and_between_those_A": [5.3, 7.0], "doubts": ["Some of these results are doubtful; see the notes after them."], "results": {"r²SCAN": {"specific_resistance_fOhm_m2": 1.08, "conductance_per_fOhm_m2": 0.4399, "perfect_crystal's_ballistic_conductance_per_fOhm_m2": 0.837, "percent_of_channels_reflected": 47.5, "program's_estimate_of_the_k_sum's_error_in_the_conductance_percent": 0.7}, "PBEsol": {"specific_resistance_fOhm_m2": 1.01, "conductance_per_fOhm_m2": 0.4773, "perfect_crystal's_ballistic_conductance_per_fOhm_m2": 0.921, "percent_of_channels_reflected": 48.2, "program's_estimate_of_the_k_sum's_error_in_the_conductance_percent": 0.7}, "LAK": {"specific_resistance_fOhm_m2": 1.28, "conductance_per_fOhm_m2": 0.3776, "perfect_crystal's_ballistic_conductance_per_fOhm_m2": 0.732, "percent_of_channels_reflected": 48.4, "program's_estimate_of_the_k_sum's_error_in_the_conductance_percent": 0.6}, "PBEsol+SOC": {"specific_resistance_fOhm_m2": 1.23, "conductance_per_fOhm_m2": 0.3981, "perfect_crystal's_ballistic_conductance_per_fOhm_m2": 0.781, "percent_of_channels_reflected": 49.0, "program's_estimate_of_the_k_sum's_error_in_the_conductance_percent": 0.8}}, "clean_boundary's_specific_resistance_fOhm_m2": {"r²SCAN": 0.995, "PBEsol": 0.964, "LAK": 1.11, "PBEsol+SOC": 1.19}, "added_resistance_fOhm_m2": {"r²SCAN": 0.084, "PBEsol": 0.045, "LAK": 0.18, "PBEsol+SOC": 0.04}, "added_as_percent_of_the_clean": {"r²SCAN": 8, "PBEsol": 5, "LAK": 16, "PBEsol+SOC": 4}, "agreement": "All 4 methods with a value have it raise the resistance, by 4% to 16%.", "in_r²SCAN": {"guest's_neighbours_within_1.25_times_its_shortest_bonds_A": {"W": [2.68, 2.69, 2.7, 2.71, 2.71, 2.78, 2.87, 2.89, 3.06, 3.11, 3.11, 3.14, 3.14]}, "widening_over_the_clean_boundary_A": -0.04, "grains'_slide_from_the_start_A": 0.13, "largest_change_in_a_distance_under_3.5_A_from_the_start_A": 0.06, "guest's_Bader_charge_e": -0.74}, "notes_on_the_results": {"doubts": ["The methods differ by more than twofold on what the guest adds, so its size is unsettled.", "In r²SCAN and PBEsol and LAK and PBEsol+SOC this cell or the clean one lacks the second, refined self-consistent run, so their difference is less sure.", "In the transmission's longer slab r²SCAN leaves a force of 0.11 eV/Å on a relaxed atom."]}}, {"guests_per_nm2": 8.13, "guests'_spacing_along_their_rows_and_between_those_A": [2.7, 4.5], "doubts": ["Some of these results are doubtful; see the notes after them."], "results": {"r²SCAN": {"specific_resistance_fOhm_m2": 1.27, "conductance_per_fOhm_m2": 0.406, "perfect_crystal's_ballistic_conductance_per_fOhm_m2": 0.839, "percent_of_channels_reflected": 51.6, "program's_estimate_of_the_k_sum's_error_in_the_conductance_percent": 0.6}, "PBEsol": {"specific_resistance_fOhm_m2": 1.13, "conductance_per_fOhm_m2": 0.4508, "perfect_crystal's_ballistic_conductance_per_fOhm_m2": 0.922, "percent_of_channels_reflected": 51.1, "program's_estimate_of_the_k_sum's_error_in_the_conductance_percent": 0.6}, "LAK": {"specific_resistance_fOhm_m2": 1.65, "conductance_per_fOhm_m2": 0.3312, "perfect_crystal's_ballistic_conductance_per_fOhm_m2": 0.732, "percent_of_channels_reflected": 54.8, "program's_estimate_of_the_k_sum's_error_in_the_conductance_percent": 0.6}, "PBEsol+SOC": {"specific_resistance_fOhm_m2": 1.35, "conductance_per_fOhm_m2": 0.3804, "perfect_crystal's_ballistic_conductance_per_fOhm_m2": 0.782, "percent_of_channels_reflected": 51.3, "program's_estimate_of_the_k_sum's_error_in_the_conductance_percent": 0.6}}, "clean_boundary's_specific_resistance_fOhm_m2": {"r²SCAN": 0.995, "PBEsol": 0.964, "LAK": 1.11, "PBEsol+SOC": 1.19}, "added_resistance_fOhm_m2": {"r²SCAN": 0.276, "PBEsol": 0.17, "LAK": 0.55, "PBEsol+SOC": 0.16}, "added_as_percent_of_the_clean": {"r²SCAN": 28, "PBEsol": 18, "LAK": 50, "PBEsol+SOC": 13}, "agreement": "All 4 methods with a value have it raise the resistance, by 13% to 50%.", "in_r²SCAN": {"guest's_neighbours_within_1.25_times_its_shortest_bonds_A": {"W": [2.64, 2.68, 2.69, 2.69, 2.92, 2.92, 2.99, 2.99, 3.06, 3.17, 3.17], "Ru": [2.74, 2.74]}, "widening_over_the_clean_boundary_A": -0.16, "grains'_slide_from_the_start_A": 0.36, "largest_change_in_a_distance_under_3.5_A_from_the_start_A": 0.17, "guest's_Bader_charge_e": -0.56}, "notes_on_the_results": {"doubts": ["From its start at the searched site the grains slid by 0.4 Å, and neighbours' distances changed by up to 0.2 Å. So the boundary has changed its form, and the added resistance includes that.", "The methods differ by more than twofold on what the guest adds, so its size is unsettled.", "In r²SCAN and PBEsol and LAK and PBEsol+SOC this cell or the clean one lacks the second, refined self-consistent run, so their difference is less sure."]}}], "the_boundary": {"about": "In r²SCAN, for the clean boundary in the periodic bicrystal. A bond joins atoms within 3.83 Å. An atom is disturbed if its neighbours lie, as a root mean square, over a tenth of the shortest bond from their places in either grain.", "lattice_constants_A": [3.169, 3.169, 3.169], "energy_J_m2": 0.831, "excess_volume_A3_per_A2": 0.09, "repeat's_area_A2": 12.3, "the_boundary's_plane_is": "a mirror", "disturbed_atoms_per_nm2": 24.4, "net_bonds_missing_per_nm2": 8.1, "shortest_distances_A": {"bicrystal": {"W–W": 2.72}, "bulk": {"W–W": 2.74}}}, "structure_at_8.13_guests_per_nm2": {"guest's_place_among_the_atoms_between_counted_from_0": 6, "repeat_in_the_plane_A": [[4.4816, 0.0, 0.0], [0.0, 2.7444, 0.0]], "lower_crystal": {"fills_the_heights_below_A": 3.283, "vectors_A": [[0.0, 2.7444, 0.0], [-4.4816, 0.0, 0.0], [2.2408, -0.9148, 1.2937]], "atoms_A": [["W", 2.239, 1.349, 6.517]]}, "atoms_between_A": [["W", 2.239, 0.441, 3.928], ["W", -0.001, 2.265, 5.222], ["W", 2.239, 1.346, 6.509], ["W", -0.001, 0.433, 7.814], ["W", 2.239, 2.278, 9.1], ["W", -0.002, 1.367, 10.381], ["Ru", 2.239, 0.504, 11.599], ["W", -0.002, 1.948, 12.956], ["W", 2.239, 0.118, 14.215], ["W", -0.002, 1.027, 15.516], ["W", 2.239, 1.926, 16.807], ["W", -0.002, 0.096, 18.106], ["W", 2.239, 1.007, 19.397], ["W", -0.002, 1.921, 20.691], ["W", 2.239, 0.093, 21.983]], "upper_crystal": {"fills_the_heights_above_A": 22.63, "vectors_A": [[0.0, -2.7444, 0.0], [4.4816, 0.0, 0.0], [-2.2408, 0.9148, 1.2937]], "atoms_A": [["W", 2.239, 1.0, 19.395]]}}, "run_times": ["r²SCAN relaxation between two leads, in our DFT code, 2 runs (25 atoms): 31 to 82 s each on 16 vCPUs (AMD EPYC, AMD EPYC 9755).", "r²SCAN relaxation of a bicrystal and its third vector, in our DFT code (120 atoms): 16 s on one H100.", "r²SCAN relaxation of a bicrystal and its third vector, in our DFT code (120 atoms): 101 s on 32 vCPUs (Intel Xeon).", "r²SCAN relaxation between two leads, in our DFT code, 2 runs (75 to 150 atoms): 127 to 266 s each on 32 vCPUs (AMD EPYC 9755).", "r²SCAN transmission in our DFT code, 2 runs (117 to 234 atoms): 1,567 to 3,582 s each on 32 vCPUs (AMD EPYC).", "PBEsol transmission in our DFT code, 2 runs (117 to 234 atoms): 1,507 to 2,641 s each on 32 vCPUs (AMD EPYC).", "LAK transmission in our DFT code, 2 runs (117 to 234 atoms): 3,731 to 14,596 s each on 32 vCPUs (AMD EPYC, AMD EPYC 9755).", "PBEsol+SOC transmission in our DFT code, 3 runs (39 to 234 atoms): 79 to 1,345 s each on one H100.", "r²SCAN transmission in our DFT code, 2 runs (39 atoms): 415 to 1,455 s each on 16 vCPUs (AMD EPYC 9755, Intel Xeon).", "PBEsol transmission in our DFT code, 2 runs (39 atoms): 251 to 1,022 s each on 16 vCPUs (AMD EPYC, Intel Xeon 6975P-C).", "LAK transmission in our DFT code, 2 runs (39 atoms): 623 to 2,566 s each on 16 vCPUs (AMD EPYC 9755, Intel Xeon).", "r²SCAN relaxation of a bicrystal and its third vector, in our DFT code, 4 runs (20 to 60 atoms): 28 to 152 s each on 16 vCPUs (AMD EPYC).", "PBEsol+SOC transmission in our DFT code (39 atoms): 3,072 s on 32 vCPUs (AMD EPYC 9755)."]}